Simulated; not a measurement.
{"material": "amorphous SiO₂/largely crystalline HfO₂ with an oxide layer of 75% Ag and 25% Ti", "family": "dipole layers between amorphous silica and largely crystalline hafnia", "design": {"dopant": "Ag", "codopant": "Ti", "share": 25}, "added_cations_1e14_per_cm2": {"Ag": 5.44, "Ti": 1.81}, "method": "Learned potentials made this structure. NEP89 quenched the two films, and PET-MAD relaxed them, and then, with every mass set to 25 u, melted the middle of the stack at 5000 K, held it at 3200 K for 4.5 ps, cooled it to 1400 K in 9 ps and then to 100 K, and relaxed it. r²SCAN at 500 eV (PAW, Γ point, dipole correction) then relaxed it for up to 12 steps, towards 0.12 eV/Å. Atoms tagged 0 stayed where the potentials put them, and those tagged 2 moved as one body. The undoped stacks' and crystalline oxides' values were calculated beforehand in the DFT code, with the same PAW files. A threshold shift is the vacuum step of a blank, which is the same stack with a layer of HfO₂, less this stack's.", "check_against_measurements": "This method missed its check: for six elements, differences between mean shifts were 0.32 V off, where 0.25 was allowed and predicting no change gives 0.44. That supports a large change's direction, and not its size. The other quantities are unchecked. No measured shift was compared for Ag. Measured with Ti alone, in other stacks: about +0.25 V for 1 nm of its oxide (Maeng et al., Applied Physics Letters 96, 082905, 2010).", "limits": "There is no silicon channel, gate metal or fixed charge, and the layer was put at the interface by hand. The potentials have no explicit long-range electrostatics. PET-MAD's energies favour large dipoles more than r²SCAN's do, so it probably exaggerates differences between layers. The slab's free faces can set its gap. The melt's height is fixed by an assumed volume for each oxide, which the added thickness mostly repeats.", "note": "This is one small glass. Its step scatters from glass to glass by 0.6 to 1.2 V, depending on the layer, so only the mean of many is a prediction. A state's shares are as the DFT code divides it among the atoms, and another division would give other shares.", "zero_of_the_shifts": "The blank only adds HfO₂ to HfO₂, which should shift nothing, yet its vacuum step lies 0.26 ± 0.05 V from that of the stack with no layer, for an unknown cause. So the zero of these shifts is unsure by about that much, and those from the blank were mostly more negative than the measured ones.", "threshold_shift_of_all_cells_V": {"mean": -0.882, "standard_error": 0.079, "cells": 122, "mean_from_the_stack_with_no_layer": -0.603}, "r2SCAN": {"vacuum_step_hafnia_less_silica_eV": -0.888, "slab_gap_eV": 2.369, "highest_filled_state_shares": {"Si": 0.01, "O": 0.4, "Hf": 0.01, "Ag": 0.57, "Ti": 0.01}, "lowest_empty_state_shares": {"Si": 0.02, "O": 0.35, "Hf": 0.05, "Ag": 0.3, "Ti": 0.28}, "threshold_shift_V": -1.045, "largest_force_left_eV_per_angstrom": 0.168, "dopants": {"Ag": {"effective_coordination_number": 3.09, "oxygen_bond_angstrom": 2.292, "share_of_its_oxygens_on_Si": 0.38, "share_of_its_oxygens_on_Hf": 0.75}, "Ti": {"effective_coordination_number": 4.73, "oxygen_bond_angstrom": 1.904, "share_of_its_oxygens_on_Si": 0.3, "share_of_its_oxygens_on_Hf": 0.7}}, "Si_O_Si_bridges": 44, "oxygens_on_one_Si": 8, "O_O_bonds": 0}, "structure_from_the_learned_potentials": {"cell_angstrom": [10.5, 10.5, 29.0], "elements": "Si O O O O Si Si O O O Si O Si O O Si Si O Si Si O O O O O O O Si O O Si O O O O O O O Si O Si Si O O Si O Si O O O O Si O O O O Si O O O Si O O Si O O Si O O Si Si Si O Hf Hf O O O O O O O O Hf O Hf O O O O O Hf O Hf O Hf O O O O O Hf Hf O O Hf Hf O O O O O Hf Hf O O O O Hf Hf O O O O Hf Hf O O O O Hf Hf O O Hf Hf O Hf Hf O O O Hf O Ag Ti O O Ag Ag O O Ag O Ag O Ti O Ag", "tags": "000001011011011100101010101100101100001101100101011011011110000110100100221222121111112221212121122121112212111222111122122112111222222112212211111111111111111", "positions_angstrom": [[2.89, 8.423, 6.052], [7.888, 6.806, 6.4], [8.286, 2.009, 7.378], [9.665, 8.575, 5.904], [4.387, 8.602, 5.476], [8.422, 0.731, 13.849], [6.776, 9.222, 8.933], [4.201, 3.569, 10.044], [5.488, 3.583, 14.708], [8.072, 8.752, 8.069], [0.798, 0.707, 12.776], [10.473, 6.146, 10.732], [1.938, 3.24, 7.118], [7.304, 10.472, 9.836], [8.624, 6.393, 13.597], [9.265, 5.206, 10.147], [1.843, 8.073, 8.593], [3.144, 2.26, 6.639], [7.417, 6.257, 12.517], [1.388, 6.0, 6.593], [6.103, 2.064, 10.801], [4.971, 0.527, 5.886], [1.761, 9.917, 12.397], [1.742, 9.541, 5.694], [6.104, 5.433, 13.04], [8.966, 5.626, 8.588], [7.991, 5.57, 11.123], [5.352, 5.186, 14.47], [0.643, 9.047, 8.051], [0.4, 2.81, 6.814], [0.175, 2.24, 10.26], [2.182, 4.626, 6.356], [4.022, 8.258, 12.238], [7.929, 10.088, 14.897], [7.006, 9.18, 5.641], [5.868, 2.868, 6.331], [1.496, 6.551, 8.125], [10.315, 5.756, 6.296], [2.55, 8.581, 12.939], [5.916, 8.29, 10.02], [8.16, 8.385, 6.475], [6.722, 0.64, 11.205], [7.787, 0.832, 12.377], [10.125, 0.452, 6.424], [8.85, 5.644, 6.964], [1.66, 2.741, 10.873], [0.329, 9.528, 6.514], [1.967, 7.918, 10.176], [4.987, 1.571, 8.39], [9.725, 3.608, 10.204], [1.629, 7.244, 12.554], [9.874, 1.693, 7.396], [10.454, 1.178, 11.446], [5.596, 10.158, 11.82], [2.157, 7.042, 5.616], [6.734, 7.763, 12.354], [5.516, 8.554, 11.601], [2.438, 5.315, 10.772], [9.959, 0.187, 13.6], [5.635, 9.435, 7.806], [4.702, 1.822, 6.797], [6.578, 3.609, 8.692], [3.113, 8.473, 7.668], [1.487, 6.603, 11.051], [1.552, 1.765, 13.711], [1.97, 3.516, 8.703], [2.615, 3.829, 10.144], [10.328, 1.296, 8.88], [8.047, 4.34, 6.5], [5.457, 2.715, 9.481], [7.188, 3.207, 7.222], [5.518, 9.542, 6.193], [3.563, 1.965, 21.696], [0.062, 0.494, 23.089], [0.608, 4.356, 18.487], [7.058, 1.964, 21.701], [5.307, 4.452, 23.466], [5.313, 6.893, 23.517], [6.042, 0.297, 19.13], [5.314, 9.701, 23.462], [1.732, 0.925, 20.347], [3.901, 4.178, 17.176], [6.995, 6.919, 18.43], [3.749, 3.443, 19.064], [5.272, 1.324, 15.704], [5.128, 0.184, 17.293], [0.059, 4.492, 21.509], [0.057, 7.216, 21.704], [0.067, 9.743, 21.505], [8.887, 2.72, 19.852], [1.815, 9.698, 23.46], [2.782, 10.235, 19.381], [3.56, 4.493, 21.51], [10.433, 1.189, 19.498], [0.06, 1.967, 21.703], [2.777, 5.748, 16.49], [1.837, 3.351, 19.778], [3.56, 7.213, 21.706], [8.808, 4.452, 23.465], [3.798, 5.626, 14.717], [7.065, 7.212, 21.698], [3.685, 6.866, 19.415], [8.797, 10.194, 16.789], [9.188, 8.378, 17.349], [1.814, 1.64, 23.512], [3.563, 0.494, 23.087], [7.056, 8.87, 19.172], [8.806, 6.896, 23.524], [6.244, 5.896, 15.638], [6.673, 9.314, 17.2], [4.875, 5.28, 19.401], [3.566, 9.738, 21.506], [7.061, 5.746, 23.093], [8.809, 3.082, 21.991], [6.752, 3.634, 17.457], [3.749, 1.41, 18.451], [2.526, 8.738, 14.566], [8.888, 8.296, 19.919], [7.059, 0.496, 23.092], [8.81, 8.332, 21.989], [0.971, 4.75, 16.486], [1.808, 4.448, 23.465], [8.814, 9.705, 23.457], [0.168, 2.378, 17.908], [5.9, 5.551, 17.625], [1.81, 8.329, 21.989], [7.396, 1.333, 17.085], [10.028, 5.962, 18.799], [5.51, 2.867, 19.87], [5.308, 1.645, 23.519], [5.309, 3.084, 21.991], [5.313, 8.33, 21.99], [1.804, 6.891, 23.518], [7.061, 9.742, 21.508], [0.056, 5.744, 23.094], [7.166, 2.026, 19.032], [5.131, 8.315, 19.83], [1.811, 3.082, 21.989], [3.557, 5.744, 23.096], [0.863, 9.973, 18.501], [8.808, 1.645, 23.518], [7.062, 4.49, 21.51], [0.012, 7.919, 18.757], [8.696, 0.237, 18.866], [9.764, 8.315, 13.828], [6.671, 2.536, 15.787], [0.242, 10.109, 15.99], [2.045, 8.178, 19.803], [0.858, 2.106, 15.796], [8.11, 5.47, 19.849], [2.266, 5.58, 18.639], [3.352, 9.675, 17.277], [3.513, 2.435, 14.356], [4.218, 6.895, 17.449], [7.293, 7.854, 15.384], [8.128, 2.146, 14.627], [1.793, 9.189, 16.247], [1.415, 7.56, 16.912], [9.957, 5.518, 15.105]]}, "structure_after_r2SCAN": {"cell_angstrom": [10.5, 10.5, 29.0], "elements": "Si O O O O Si Si O O O Si O Si O O Si Si O Si Si O O O O O O O Si O O Si O O O O O O O Si O Si Si O O Si O Si O O O O Si O O O O Si O O O Si O O Si O O Si O O Si Si Si O Hf Hf O O O O O O O O Hf O Hf O O O O O Hf O Hf O Hf O O O O O Hf Hf O O Hf Hf O O O O O Hf Hf O O O O Hf Hf O O O O Hf Hf O O O O Hf Hf O O Hf Hf O Hf Hf O O O Hf O Ag Ti O O Ag Ag O O Ag O Ag O Ti O Ag", "tags": "000001011011011100101010101100101100001101100101011011011110000110100100221222121111112221212121122121112212111222111122122112111222222112212211111111111111111", "positions_angstrom": [[2.89, 8.423, 6.052], [7.888, 6.806, 6.4], [8.286, 2.009, 7.378], [9.665, 8.575, 5.904], [4.387, 8.602, 5.476], [8.605, 0.297, 13.702], [6.776, 9.222, 8.933], [4.233, 3.529, 10.048], [5.792, 2.701, 14.251], [8.072, 8.752, 8.069], [0.932, 0.464, 12.632], [10.48, 6.067, 10.719], [1.938, 3.24, 7.118], [7.295, 10.475, 9.802], [8.602, 5.908, 13.511], [9.301, 5.112, 10.103], [1.843, 8.073, 8.593], [3.144, 2.26, 6.639], [7.385, 5.882, 12.43], [1.388, 6.0, 6.593], [6.076, 1.952, 10.828], [4.971, 0.527, 5.886], [1.951, 9.725, 12.293], [1.742, 9.541, 5.694], [6.131, 4.919, 12.825], [8.966, 5.626, 8.588], [7.985, 5.363, 11.005], [5.489, 4.293, 14.178], [0.643, 9.047, 8.051], [0.4, 2.81, 6.814], [0.232, 2.177, 10.253], [2.182, 4.626, 6.356], [4.107, 8.061, 12.11], [8.052, 9.506, 14.51], [7.006, 9.18, 5.641], [5.868, 2.868, 6.331], [1.496, 6.551, 8.125], [10.315, 5.756, 6.296], [2.68, 8.381, 12.863], [6.019, 8.221, 10.0], [8.16, 8.385, 6.475], [6.779, 0.552, 11.232], [7.961, 0.752, 12.286], [10.125, 0.452, 6.424], [8.85, 5.644, 6.964], [1.698, 2.706, 10.869], [0.329, 9.528, 6.514], [1.945, 7.879, 10.169], [4.987, 1.571, 8.39], [9.778, 3.532, 10.175], [1.674, 7.091, 12.523], [9.874, 1.693, 7.396], [10.592, 1.002, 11.339], [5.795, 9.953, 11.919], [2.157, 7.042, 5.616], [6.708, 7.382, 12.322], [5.63, 8.36, 11.592], [2.481, 5.283, 10.712], [10.151, -0.12, 13.455], [5.635, 9.435, 7.806], [4.702, 1.822, 6.797], [6.578, 3.609, 8.692], [3.113, 8.473, 7.668], [1.497, 6.529, 11.0], [1.692, 1.554, 13.522], [1.97, 3.516, 8.703], [2.65, 3.786, 10.136], [10.328, 1.296, 8.88], [8.047, 4.34, 6.5], [5.492, 2.673, 9.505], [7.188, 3.207, 7.222], [5.518, 9.542, 6.193], [3.726, 0.825, 21.375], [0.225, -0.646, 22.768], [0.726, 3.342, 18.217], [7.221, 0.824, 21.379], [5.47, 3.312, 23.145], [5.476, 5.753, 23.196], [6.16, -0.772, 18.856], [5.477, 8.561, 23.141], [1.879, -0.219, 20.056], [4.09, 3.152, 16.892], [7.176, 5.919, 18.134], [3.868, 2.461, 18.801], [5.312, 0.548, 15.478], [5.28, -0.736, 16.978], [0.222, 3.352, 21.188], [0.22, 6.076, 21.382], [0.231, 8.604, 21.184], [9.066, 1.668, 19.549], [1.978, 8.559, 23.139], [3.074, 9.206, 19.132], [3.723, 3.353, 21.189], [10.637, 0.172, 19.15], [0.223, 0.827, 21.382], [2.92, 4.706, 16.21], [1.932, 2.208, 19.466], [3.724, 6.074, 21.385], [8.971, 3.312, 23.143], [3.913, 4.628, 14.46], [7.228, 6.072, 21.376], [3.811, 5.853, 19.109], [8.79, 9.257, 16.427], [9.294, 7.44, 17.073], [1.978, 0.5, 23.191], [3.726, -0.646, 22.766], [7.223, 7.841, 18.859], [8.97, 5.756, 23.203], [6.356, 4.884, 15.426], [6.822, 8.332, 16.851], [5.022, 4.277, 19.148], [3.73, 8.598, 21.184], [7.224, 4.606, 22.772], [8.972, 1.942, 21.67], [6.945, 2.705, 17.259], [3.897, 0.425, 18.175], [2.764, 8.435, 14.474], [9.04, 7.269, 19.613], [7.222, -0.644, 22.77], [8.973, 7.192, 21.667], [1.058, 3.832, 16.235], [1.971, 3.308, 23.144], [8.978, 8.565, 23.136], [0.281, 1.382, 17.587], [6.036, 4.566, 17.387], [1.973, 7.19, 21.667], [7.354, 0.349, 16.839], [10.201, 4.993, 18.488], [5.645, 1.823, 19.56], [5.471, 0.505, 23.198], [5.473, 1.944, 21.67], [5.476, 7.19, 21.669], [1.967, 5.751, 23.197], [7.224, 8.602, 21.187], [0.219, 4.604, 22.773], [7.309, 0.967, 18.795], [5.299, 7.237, 19.527], [1.974, 1.942, 21.668], [3.721, 4.604, 22.775], [1.158, 8.968, 18.06], [8.972, 0.505, 23.197], [7.225, 3.35, 21.188], [0.141, 6.937, 18.427], [8.866, -0.754, 18.515], [10.053, 7.653, 13.966], [6.76, 1.785, 15.603], [0.246, 9.098, 15.671], [2.172, 7.124, 19.489], [1.053, 1.234, 15.585], [8.302, 4.422, 19.562], [2.449, 4.442, 18.394], [3.602, 8.627, 17.11], [3.623, 1.268, 14.379], [4.334, 5.862, 17.164], [7.555, 6.82, 15.35], [8.382, 1.576, 14.705], [1.883, 8.359, 16.165], [1.581, 6.622, 16.576], [9.998, 4.812, 14.949]]}, "run_times": ["melt and quench of 2 cells with the learned potential PET-MAD, 64 runs (159 atoms): 2,038 to 5,096 s each on 4 vCPUs (AMD EPYC, Intel Xeon).", "r²SCAN relaxation, 122 runs (159 atoms): 91 to 1,051 s each on 16 vCPUs (AMD EPYC, Intel Xeon).", "HSE06 single point, 4 runs (159 atoms): 439 to 852 s each on 16 vCPUs (AMD EPYC, Intel Xeon)."]}